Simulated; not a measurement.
{"formula": "Ti9O17", "space_group": "P-1", "property": "altermagnetism and spin splitting", "method": {"name": "r²SCAN+U (U = 1.4 eV on Ti)", "program": "dft", "known_error": "Its classing of a given order agreed with a second analysis for all 137 antiferromagnets in our tests, so it is as sure as the calculated order and structure."}, "notes": ["The remaining notes are on the crystal's structure and ground state.", "r²SCAN+U can choose the wrong magnetic order, or give one to a crystal that really has none.", "A U can give moments to a compound with one d electron that really has none, as it does the metal SrVO₃, and VO₂, whose ions really pair."], "structure": {"cell": {"a": 5.552, "b": 7.138, "c": 14.78, "alpha": 96.51, "beta": 90.69, "gamma": 108.36}, "sites": [["Ti", "1a", 0, 0, 0], ["Ti", "1c", 0, 0.5, 0], ["Ti", "2i", 0.1577, 0.3993, 0.775], ["Ti", "2i", 0.1651, 0.902, 0.7737], ["Ti", "2i", 0.252, 0.4092, 0.3386], ["Ti", "2i", 0.2609, 0.9103, 0.3436], ["Ti", "2i", 0.2964, 0.3107, 0.5418], ["Ti", "2i", 0.3032, 0.8103, 0.5451], ["Ti", "2i", 0.4193, 0.8026, 0.1174], ["Ti", "2i", 0.4274, 0.3, 0.1101], ["O", "2i", 0.0384, 0.8224, 0.4543], ["O", "2i", 0.0415, 0.1144, 0.7281], ["O", "2i", 0.0503, 0.6303, 0.1252], ["O", "2i", 0.0944, 0.7578, 0.6432], ["O", "2i", 0.1294, 0.2881, 0.0367], ["O", "2i", 0.1413, 0.6156, 0.3065], ["O", "2i", 0.1985, 0.263, 0.2241], ["O", "2i", 0.211, 0.0277, 0.8933], ["O", "2i", 0.2851, 0.686, 0.805], ["O", "2i", 0.2948, 0.0157, 0.0788], ["O", "2i", 0.2924, 0.5317, 0.4772], ["O", "2i", 0.3481, 0.1882, 0.4051], ["O", "2i", 0.351, 0.6624, 0.987], ["O", "2i", 0.384, 0.449, 0.658], ["O", "2i", 0.4664, 0.1132, 0.5694], ["O", "2i", 0.4576, 0.413, 0.8439], ["O", "2i", 0.4886, 0.9487, 0.2495]], "relaxed_in": "r²SCAN+U (U = 1.4 eV on Ti)", "starting_structure": "a measured one from the Crystallography Open Database"}, "values": {"is_altermagnet": false, "largest_spin_moment_within_a_sphere_μB": 0.58}, "ground_state": {"method": "r²SCAN+U", "program": "dft", "energy_above_hull_meV_per_atom": 4, "magnetic_order": "antiferromagnetic"}, "notes_on_the_results": {"notes": ["In the calculated order, spins are opposed in all of the Ti8–Ti8 pairs at 3.32 Å and in all of the Ti9–Ti9 pairs at 4.64 Å. An element's sites are numbered as they come in the structure. The real crystal's pattern can be another.", "It isn't an altermagnet, since an inversion takes one spin's atoms to the other's, which makes the two spins' bands the same at every k-point. None of the orders that were searched is one."]}}